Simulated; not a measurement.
{"formula": "TaPd5Au2", "space_group": "I4/mmm", "property": "Bader charges", "method": {"name": "r²SCAN, with Bader's analysis of the density", "program": "our DFT code", "known_error": "In our tests on over 100 crystals, our DFT code's and VASP's mean charges of an element differed by 0.01 e in the median, and by about 0.3 e at most, in perchlorates, where our DFT code's match a calculation with all the electrons."}, "notes": ["Sites are numbered by element in the order of the structure's list, and are given only where an element's atoms differ by 0.05 e or more.", "A Bader charge is not an oxidation state: in a salt it's usually smaller, and in an alloy it also counts how the atoms share the space.", "Our own script averages the atoms' charges, and gives any maximum of the density on a bond between two like atoms of a non-metal or metalloid to those atoms.", "Electrons between the atoms, as in an electride, count as an atom's unless the density has a maximum there.", "The values leave out spin–orbit coupling."], "values": {"mean_charges_e": {"Ta": 1.66, "Pd": -0.27, "Au": -0.15}, "charges_of_unlike_sites_e": {"Pd1": -0.39, "Pd2": -0.24}, "mean_basin_volumes_Å3": {"Ta": 12.7, "Pd": 15.5, "Au": 17.8}}, "structure": {"cell": {"a": 3.993, "c": 15.794}, "sites": [["Ta", "2a", 0, 0, 0], ["Pd", "2b", 0, 0, 0.5], ["Pd", "8g", 0, 0.5, 0.1176], ["Au", "4e", 0, 0, 0.2543]], "relaxed_in": "r²SCAN", "starting_structure": "a calculated one from the Alexandria database"}, "ground_state": {"method": "r²SCAN", "program": "our DFT code", "energy_above_hull_meV_per_atom": 0, "magnetic_order": "none"}, "run_times": {"this_property": ["Our DFT code, r²SCAN single point with Bader charges (8 atoms, 800 k-points): 23 s on 4 vCPUs (AMD EPYC)."]}}